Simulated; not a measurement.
{"formula": "MnPtTiO6", "space_group": "P-31c", "property": "magnetic ground state among collinear orders", "method": {"name": "r²SCAN+U (U = 1.7 eV on Mn and 1.4 eV on Ti)", "program": "dft", "known_error": "On oxides and halides with a U in our tests, it told rightly whether a magnet has a net moment or is an antiferromagnet in 158 of 184, missed measured ordered moments by 0.3 μB on average, and gave an order to 10 of 11 that really have none. Its competing phases and elements may have used any of our builds. Put on one zero, their energies agreed within 0.13 meV per atom in nine of ten, but about one magnetic run in fifty ended in another state."}, "notes": ["The moments are spins alone, and a site's is that within a sphere whose radius is about 0.4 of its atom's shortest bond.", "The values with spin–orbit coupling rest on a further run, with no atom moved and the spins started along c. All the others leave it out.", "In our tests on oxides, the gap in r²SCAN with a U missed measured ones by 0.5 eV on average, and was about as often too wide as too narrow."], "caution": "Some of these results are doubtful; see the notes after them.", "values": {"magnetic_order": "antiferromagnetic", "kind_of_order_is_decided_in_this_method": true, "net_moment_μB_per_formula_unit": 0.0, "site_moments_μB": {"Mn": [2.63, -2.63]}, "with_spin_orbit": {"sizes_of_spin_moments_μB": {"Mn": 2.63}}, "without_it_on_the_same_k_points": {"sizes_of_spin_moments_μB": {"Mn": 2.63}}, "list_of_orders": [{"order": "the ground state's order (spins opposed in all of the Mn–Mn pairs at 4.31 Å and none at 4.89 Å)", "energy_meV_per_magnetic_atom": -9.3}, {"order": "spins opposed in half of the Mn–Mn pairs at 4.31 Å and 2/3 at 4.89 Å", "energy_meV_per_magnetic_atom": -7.7}, {"order": "spins opposed in all of the Mn–Mn pairs at 4.31 Å and 2/3 at 4.89 Å", "energy_meV_per_magnetic_atom": -7.0}, {"order": "spins opposed in half of the Mn–Mn pairs at 4.31 Å and none at 4.89 Å", "energy_meV_per_magnetic_atom": -4.7}, {"order": "parallel spins", "energy_meV_per_magnetic_atom": 0}]}, "structure": {"cell": {"a": 4.892, "c": 8.624}, "sites": [["Mn", "2b", 0, 0, 0], ["Pt", "2c", "1/3", "2/3", 0.25], ["Ti", "2d", "2/3", "1/3", 0.25], ["O", "12i", 0.0103, 0.3318, 0.6227]], "relaxed_in": "r²SCAN+U (U = 1.7 eV on Mn and 1.4 eV on Ti)", "starting_structure": "a calculated one from the Alexandria database"}, "ground_state": {"method": "r²SCAN+U", "program": "dft", "energy_above_hull_meV_per_atom": 102}, "notes_on_the_results": {"notes": ["By their coarse meshes of k-points, the list's energies can be several meV off.", "Spins are opposed in all of the Mn–Mn pairs at 4.31 Å and in none at 4.89 Å. The spins form alternating (001) layers, 4.3 Å apart.", "This is the lowest state found from eight collinear starts. The list's distances and energies, per Mn, are from rougher runs with fewer k-points, on the structure relaxed from parallel spins. With the full k-points, and relaxed only where that promised a gain, this state lies 9.3 meV per Mn below parallel spins. Relaxing this order promised next to no gain, so its structure is the one to which the parallel start relaxed. The list leaves out further states, from −4.6 up."]}}